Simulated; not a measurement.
{"formula": "Mn2CrSe6", "space_group": "C2/m", "property": "lattice thermal conductivity", "of": {"temperature_K": 300}, "method": {"name": "the phonons' Boltzmann equation with three-phonon, four-phonon and isotope scattering but none by electrons or spins, and wave-like tunnelling between branches, on forces from r²SCAN+rVV10", "program": "The DFT code, phono3py 4.13 and FourPhonon 1.3, with our own scripts for the force constants", "known_error": "In our test on six metals, against the lattice's part in published calculations that have the electrons' scattering, three came within 15% and three were about 2 to 4 times too high, and four carbides and nitrides that we checked for their high values were 4 to 9 times too high."}, "notes": ["The conductivity is a mean over directions, for the perfect lattice as it is at 0 K, whether or not that survives to this temperature.", "The force constants were fitted to the forces in 158 randomly displaced supercells, without the long-range forces of Born charges, which need a gap.", "Across weak bonds the value is the least sure: in three layered crystals, other random supercells moved it by 11 to 24%, and the ratio of the best direction to the worst by up to 37%.", "The forces are those of the ferromagnetic state that was calculated, at 0 K. Heat that the spins carry is left out, and so is their scattering of phonons. That scattering would lower the lattice's part, above all where the spins are disordered.", "The strongest bonds set the cubic forces' share, which says little of a loosely held atom.", "The carriers' medians are weighted by the heat that each mode carries, and that of the free path needn't be the product of the other two. These medians follow whichever modes still carry the heat, so more scattering can raise them.", "The carriers' speed along a direction is only its part that way, and the figures that name no direction are of the mean.", "Branches are counted from the lowest at each wavevector.", "The phonons' mesh has 918 wavevectors, and a listed mode's share of the heat is that of all its equivalent wavevectors together. The modes nearest Γ also stand for the longer waves that the mesh misses, so their shares, and those of the lowest frequencies, depend on the mesh.", "Tunnelling between branches is in the conductivity, and is left out of the shares of the heat and of the medians.", "The grains' walls are taken to scatter every phonon. The values by axis within one grain include tunnelling.", "The crystal is taken as perfectly ordered, and any mixing of its elements on one kind of site, as in a solid solution, would usually lower the conductivity, and greatly if their masses differ widely.", "An element's sites are numbered in the order in which the structure lists them.", "The heat capacity and the diffusivity too are the vibrations' alone.", "The supercells' electrons are smeared by 0.2 eV, which weakens any anomaly that comes from the Fermi surface.", "Wavevectors q are in the reciprocal axes of the conventional cell.", "The remaining notes are on the crystal's structure and ground state.", "Without a U, r²SCAN+rVV10 can turn an insulating sulfide or selenide with moments into a metal, as r²SCAN did GaV₄S₈ in our tests, though most such metals had no gap in HSE06 either.", "r²SCAN+rVV10 can give a metal moments that are too large, or that the real one lacks, and can choose the wrong order."], "caution": "Some of these results are doubtful; see the notes after them.", "values": {"conductivity_W_per_m_K": 12, "conductivity_by_axis_W_per_m_K": {"a": 8.2, "b": 18, "c": 6.9}, "principal_conductivities_W_per_m_K": [1.8, 17, 18], "isotopically_pure_conductivity_W_per_m_K": 13, "conductivity_in_100_nm_grains_W_per_m_K": 7.5, "conductivity_by_axis_within_one_100_nm_grain_W_per_m_K": {"a": 4.7, "b": 11, "c": 4.0}, "frequency_below_which_heat_is_carried_in_100_nm_grains_cm-1": {"50%": 65, "90%": 112}, "percent_of_heat_by_the_lowest_three_branches_in_100_nm_grains": 53, "lattice_thermal_diffusivity_mm2_per_s": 6.8, "isochoric_heat_capacity_MJ_per_m3_K": 1.83, "heat_carriers": {"median_free_path_nm": 56, "median_speed_km_per_s": 2.2, "median_lifetime_ps": 21, "percent_of_heat_capacity_that_carries_half_the_heat": 3.6}, "heat_carriers_along_the_best_direction": {"median_speed_km_per_s": 1.9, "median_lifetime_ps": 20, "percent_of_heat_capacity_that_carries_half_the_heat": 2.5}, "heat_carriers_along_the_worst_direction": {"median_speed_km_per_s": 1.3, "median_lifetime_ps": 36, "percent_of_heat_capacity_that_carries_half_the_heat": 0.33}, "frequency_below_which_heat_is_carried_cm-1": {"50%": 55, "90%": 101}, "percent_of_heat_by_frequency_cm-1": {"0 to 20": 10, "20 to 40": 23, "40 to 60": 24, "60 to 80": 20, "80 to 100": 12, "100 to 120": 6, "120 to 140": 2, "over 140": 3}, "percent_of_heat_by_branch": {"1": 18, "2": 23, "3": 22, "4": 11, "5": 9, "6": 6, "7 to 27": 12}, "modes_that_carry_the_most_heat": [{"branch": 3, "at": "q = (0, 0, 1/9)", "equivalent_wavevectors": 2, "frequency_cm-1": 17, "speed_km_per_s": 3.9, "lifetime_ps": 180, "percent_of_heat": 1.9}, {"branch": 3, "at": "q = (1/3, 1/17, 0)", "equivalent_wavevectors": 4, "frequency_cm-1": 34, "speed_km_per_s": 3.9, "lifetime_ps": 68, "percent_of_heat": 1.5}, {"branch": 3, "at": "q = (0, 1/17, 1/9)", "equivalent_wavevectors": 4, "frequency_cm-1": 28, "speed_km_per_s": 3.9, "lifetime_ps": 74, "percent_of_heat": 1.5}, {"branch": 3, "at": "q = (1/3, 0, 0)", "equivalent_wavevectors": 2, "frequency_cm-1": 26, "speed_km_per_s": 3.9, "lifetime_ps": 82, "percent_of_heat": 1.2}, {"branch": 2, "at": "q = (1/3, 0, −1/9)", "equivalent_wavevectors": 2, "frequency_cm-1": 10, "speed_km_per_s": 2.9, "lifetime_ps": 160, "percent_of_heat": 1.2}, {"branch": 3, "at": "q = (1/3, 1/17, −1/9)", "equivalent_wavevectors": 4, "frequency_cm-1": 28, "speed_km_per_s": 3.3, "lifetime_ps": 55, "percent_of_heat": 0.9}, {"branch": 3, "at": "q = (0, 1/17, 0)", "equivalent_wavevectors": 2, "frequency_cm-1": 23, "speed_km_per_s": 4.1, "lifetime_ps": 67, "percent_of_heat": 0.8}, {"branch": 2, "at": "q = (0, 1/17, 1/9)", "equivalent_wavevectors": 4, "frequency_cm-1": 18, "speed_km_per_s": 2.4, "lifetime_ps": 100, "percent_of_heat": 0.8}], "heat_capacity_weighted_anharmonic_linewidth_percent_of_frequency": 0.62, "cubic_forces_at_classical_thermal_displacements_percent_of_harmonic": 19, "four_phonon_percent_of_heat_carrying_phonons_scattering": 6, "tunnelling_percent_of_conductivity": 1}, "structure": {"cell": {"a": 15.509, "b": 3.52, "c": 7.261, "beta": 104.95}, "sites": [["Mn", "4i", 0.3341, 0, 0.6675], ["Cr", "2a", 0, 0, 0], ["Se", "4i", 0.1669, 0, 0.0946], ["Se", "4i", 0.168, 0, 0.5726], ["Se", "4i", 0.4981, 0, 0.7542]], "relaxed_in": "r²SCAN+rVV10", "starting_structure": "a calculated one from the Alexandria database"}, "ground_state": {"method": "r²SCAN+rVV10", "program": "dft", "energy_above_hull_meV_per_atom": 7, "magnetic_order": "ferromagnetic"}, "notes_on_the_results": {"notes": ["Its phonons live so long that scattering by electrons, which is left out, may well dominate. So the conductivity may be several times too high, and fall too fast with temperature.", "The direction of the lowest principal value lies 35° from c.", "In r²SCAN+rVV10 the crystal has no gap, or one of under 0.1 eV. Heat that electrons carry, which is most of a good metal's, is left out, and so is their scattering of phonons. In our test, InAs, InSb and black phosphorus, whose calculated gaps are under 0.1 eV, came within 13% of their measured conductivities. Cu, TiC and θ-TaN came within 15% of the lattice's part in published calculations that have that scattering, but W was 4 times as high. Al was about 2 to 3.5 times as high as published even without it. TiN, HfN, TaC and NbC, which were checked for their high values, were 4 to 9 times as high as published lattice parts.", "The conductivity would be 8% higher without four-phonon scattering, and 15% lower in the relaxation-time approximation.", "Our own correction for the longest sound waves, which phono3py's mesh samples poorly, gives 7% of the conductivity.", "By the fitted force constants, the lowest optical mode at Γ is 72 cm⁻¹, with 75% of its kinetic energy on Se (40% on Se3 and 19% on Se2) and 17% on Cr; and the lowest mode of the waves that double the cell, at q = (1, 0, 1/2), is 15 cm⁻¹, with 75% of its kinetic energy on Se (27% on Se1 and 25% on Se2) and 17% on Mn. Under 40 cm⁻¹ the fit can be off by tens of cm⁻¹, and can hide a weak instability. A mode can be low because its atoms are heavy, so these shares needn't show which atom is held most loosely.", "A separate calculation of its harmonic spectrum, by frozen waves, found no imaginary mode at its own wavevectors."]}, "run_times": {"this_property": ["Drawing of randomly displaced supercells: 1 s on 4 vCPUs (AMD EPYC).", "r²SCAN+rVV10 single point, 162 runs (spin-polarised): from 27 s (27 atoms, 3×3×3 k-mesh) to 3.1 min (45 atoms, 48 k-points) on 16 vCPUs (AMD EPYC), summing to 2.7 h.", "phono3py and FourPhonon, phonon Boltzmann transport with three-phonon scattering and randomly sampled four-phonon processes, after a fit of force constants to given forces (9 atoms, 918 three-phonon q-points): 5.1 min on 16 vCPUs (AMD EPYC).", "Together these used 44 vCPU-hours."]}}